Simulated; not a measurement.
{"material": "amorphous Nb₅₁Ti₂₇La₂₂ oxide", "nominal_atomic_percent": {"La": 7.0, "Nb": 16.22, "O": 68.2, "Ti": 8.59}, "how_its_cells_were_made": "The learned potential PET-MAD-S 1.6 cooled 6 melts of about 101 atoms (starting temperature 3400 to 4400 K) at 75 to 97 K/ps, with its pressure corrected to DFT's, to 45% of their starting temperature, and then to 300 K in a few ps. VASP, in r²SCAN+rVV10 without spin, then relaxed each glass's atoms and volume at 0 K. Springs kept the hot anions from pairing. So fast a quench leaves more disorder than a real glass has, and the composition may really crystallise or unmix.", "cell": "Number 1 of 6. One cell's values scatter about the glass's.", "atoms_in_the_cell": {"La": 7, "Nb": 17, "O": 71, "Ti": 9}, "structure": {"method": "A learned potential's quench, last relaxed in r²SCAN+rVV10 by our DFT code.", "cubic_cell_side_angstrom": 11.212, "positions_angstrom": {"La": [[9.74, 2.69, 7.74], [3.71, 10.33, 4.22], [6.17, 2.21, 10.25], [0.25, 4.52, 2.86], [0.91, 10.82, 8.39], [7.71, 5.66, 8.51], [10.12, 7.95, 0.69]], "Nb": [[9.78, 1.21, 2.59], [11.02, 6.62, 8.3], [9.55, 0.01, 10.72], [0.72, 1.63, 5.56], [4.72, 8.82, 0.86], [1.58, 10.79, 0.71], [3.87, 4.87, 4.07], [5.87, 7.2, 5.11], [4.25, 5.23, 7.46], [6.55, 11.19, 6.88], [2.52, 2.9, 10.94], [3.0, 2.11, 3.11], [6.51, 3.13, 6.22], [8.97, 8.8, 8.0], [8.46, 4.1, 0.56], [0.13, 9.47, 3.87], [9.42, 7.3, 4.79]], "O": [[5.96, 6.38, 6.76], [9.86, 8.09, 3.11], [4.63, 1.1, 3.21], [8.72, 10.01, 1.08], [3.13, 3.85, 7.67], [1.18, 6.51, 9.57], [1.37, 3.87, 10.13], [6.37, 0.12, 8.94], [5.5, 9.53, 7.51], [10.75, 0.7, 1.1], [4.65, 8.64, 9.78], [4.25, 5.86, 9.51], [0.02, 3.24, 5.98], [5.86, 1.11, 1.07], [6.24, 9.87, 11.19], [7.26, 8.02, 8.76], [5.14, 1.68, 6.96], [7.81, 1.03, 2.7], [2.96, 7.42, 0.37], [6.66, 5.01, 10.66], [11.09, 2.03, 3.68], [9.69, 3.18, 1.73], [4.55, 3.47, 2.92], [9.98, 10.81, 3.5], [5.83, 10.9, 5.28], [3.41, 7.2, 7.71], [4.86, 4.12, 5.7], [4.42, 8.29, 5.14], [0.9, 9.25, 1.99], [5.53, 5.95, 3.8], [2.24, 8.95, 9.19], [5.79, 4.13, 8.08], [10.6, 8.68, 5.43], [9.61, 7.24, 9.5], [9.1, 7.15, 6.9], [10.71, 0.68, 6.56], [0.12, 10.01, 10.77], [0.86, 6.82, 6.68], [10.25, 4.99, 8.19], [4.2, 3.91, 0.23], [1.74, 1.06, 10.74], [3.22, 10.1, 0.3], [2.95, 5.98, 2.84], [2.65, 1.43, 4.82], [8.19, 1.14, 11.18], [2.2, 0.49, 2.3], [8.15, 10.07, 6.88], [7.65, 1.62, 6.95], [6.73, 2.71, 4.43], [3.32, 5.93, 5.65], [0.6, 6.58, 1.7], [10.02, 5.65, 4.38], [3.62, 8.73, 2.43], [10.83, 8.86, 8.05], [8.57, 3.55, 9.97], [1.98, 3.01, 1.6], [6.92, 3.47, 1.49], [3.42, 11.13, 8.21], [1.69, 8.01, 4.15], [7.57, 7.83, 4.67], [1.11, 10.76, 4.68], [9.08, 5.76, 0.86], [3.85, 2.14, 9.58], [1.77, 1.59, 7.28], [2.51, 9.34, 6.51], [5.47, 7.11, 0.86], [5.88, 9.73, 2.33], [8.67, 9.92, 9.61], [2.26, 3.77, 4.07], [7.99, 4.16, 6.62], [10.36, 0.99, 9.35]], "Ti": [[6.16, 2.19, 2.66], [3.51, 1.82, 7.83], [6.28, 9.47, 9.36], [7.05, 10.8, 1.45], [3.69, 9.34, 7.98], [2.12, 7.48, 2.19], [5.04, 5.51, 11.13], [2.32, 7.57, 5.94], [2.82, 7.32, 9.71]]}}, "density": {"method": "The volume that VASP's r²SCAN+rVV10 gave after the learned potential's quench.", "known_error": "It was 4% from the measured density (root mean square) in 45 oxide glasses and dense films.", "g_per_cm3": 4.85}, "thermal_conductivity": {"method": "Calculated by the harmonic theory of Allen and Feldman, in r²SCAN+rVV10 without spin, by our plane-wave PAW DFT code. That relaxed the cell's atoms again at its volume, to 0.003 eV/Å, and found its force constants by perturbation theory, at 500 eV and Γ. They were interpolated to 4×4×4 wavevectors, with the long-ranged forces of the Born charges. A mode's diffusivity sums its couplings to the others by the heat flux, and we gave that sum's delta function a Gaussian's standard deviation of 1 meV, which is four spacings of the lower half of the modes. The modes have Bose–Einstein statistics, and the structure is frozen at every temperature. Anharmonicity, the long free paths of sound waves, any electrons' heat and a film's interfaces are left out.", "known_error": "It usually reads low, and it failed its check on films. For about 55 bulk oxide glasses at room temperature, it gave a median 0.8 of the measured value, and 0.65 to 1.1 for eight in ten. About a quarter of those were measured as diffusivities, which we multiplied by our own heat capacities. For 19 oxide and nitride films the median was 0.8 too, but that range was 0.5 to 1.6, and it predicted the changes between one laboratory's films no better than assuming none. In–Zn and In–Ga–Zn oxides read 0.45 to 0.75, and no oxide of Hf or Zr could be checked. Other temperatures are nearly unchecked, and the cold values can be much lower still, as Si₃N₄'s was at 100 K.", "at_300_k_w_per_m_k": 0.823, "along_x_y_and_z_at_300_k_w_per_m_k": [0.783, 0.858, 0.829], "by_temperature_w_per_m_k": {"100 K": 0.406, "150 K": 0.565, "200 K": 0.68, "250 K": 0.763, "300 K": 0.823, "400 K": 0.901, "500 K": 0.946, "600 K": 0.973}}, "dielectric_response": {"method": "Perturbation theory in r²SCAN+rVV10 by our DFT code, on a shifted 2×2×2 mesh, with the ions' part from the harmonic modes at Γ. One soft mode can dominate that part in a cell.", "known_error": "These weren't themselves checked against measurements. In 356 oxide cells both constants were a median 2% above those of a method in VASP, whose static constant erred by about 25% against measured oxides. That one was 1.6 to 1.8 times too high for five of nine films with much La or Zr, and only 0.4 to 0.6 of the four highest measured constants, those of Nb₂O₅, SrTa₂O₆, LaLuO₃ and a bismuth borate.", "electronic_dielectric_constant": 4.74, "static_dielectric_constant": 27.1, "mean_born_charges_e": {"La": 4.61, "Nb": 5.9, "O": -2.53, "Ti": 5.23}}, "run_times": ["r²SCAN+rVV10 relaxation, perturbation theory with a field and Allen–Feldman sums in our DFT code (104 atoms): 552 s on 16 vCPUs (AMD EPYC)."]}